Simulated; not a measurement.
{"formula": "GeTeBr", "space_group": "C2/m", "property": "refractive index and optical absorption", "method": {"name": "r²SCAN+rVV10 by independent particles, moved to HSE06's gap, without excitons, local fields, phonons or spin–orbit coupling", "program": "dft", "known_error": "In our tests on 54 crystals with direct gaps over 1.2 eV, it missed the refractive index measured below the gap by 3% on average, while Abbe numbers were about a quarter too high, and absorption near the edge was often only half the measured."}, "notes": ["Local fields would lower the index and the absorption most for light polarised perpendicular to its chains.", "The onsets share the error of HSE06's gap. In our tests on 150 semiconductors to which it gave 1 to 4 eV, HSE06 missed the measured gap by 0.3 eV on average, and was up to about 1 eV too narrow in ionic ones.", "Coordinates of k are in the reciprocal axes of the conventional cell."], "caution": "Some of these results are doubtful; see the notes after them.", "values": {"refractive_index_at_long_wavelengths": 3.16, "electronic_permittivity": 10.2, "refractive_index_at_589_nm": 4.05, "refractive_index_at_589_nm_by_polarisation": {"at 7° from c": 2.89, "nearly perpendicular to the bc plane": 3.56, "along b": 5.71}, "birefringence_at_long_wavelengths": 0.99, "birefringence_at_589_nm": 2.822, "abbe_number": null, "onset_of_direct_absorption_at_1_per_μm_eV": 1.7, "onset_above_band_gap_eV": 0.38, "onset_of_direct_absorption_at_10_per_μm_eV": 1.78, "direct_absorption_at_589_nm_per_μm": 23, "efficiency_of_an_ideal_solar_cell_0.5_μm_thick_by_direct_absorption_percent": 21.0}, "structure": {"cell": {"a": 13.073, "b": 4.028, "c": 7.874, "beta": 114.5}, "sites": [["Ge", "4i", 0.1628, 0, 0.4221], ["Te", "4i", 0.4995, 0, 0.324], ["Br", "4i", 0.1691, 0, 0.1221]], "relaxed_in": "r²SCAN+rVV10", "starting_structure": "a calculated one from the Alexandria database"}, "ground_state": {"method": "r²SCAN+rVV10", "program": "dft", "energy_above_hull_meV_per_atom": 37, "magnetic_order": "none"}, "notes_on_the_results": {"notes": ["Every transition is moved up by 0.41 eV, which makes the least direct gap 1.70 eV, as in HSE06. The band gap in HSE06 is 1.32 eV, and without phonons nothing is absorbed between the two.", "The transition across r²SCAN+rVV10's least direct gap, at a point near k = (0.2, 0.12, −0.46), is allowed: its Kane energy 2|p|²/m is 1.46 eV, as a mean over polarisations.", "The polarisations' onsets lie close together: their spread, from where one reaches 1 per μm to where all do, is 0.03 eV.", "Up to 9 eV, the mean ε₂, smoothed by 0.1 eV, has peaks of 12 at 2.3 eV, 13 at 3.5 eV and 11 at 4.5 eV.", "Light of 589 nm lies above the direct gap, so the index there is the real part of a complex one, which we haven't tested and which can change fast with the wavelength. The mean index doesn't rise from 656 nm to 486, where it is 3.99 and 3.27, so it has no Abbe number.", "The mean indices, the absorption, its onsets and the efficiency are from n and k averaged over the three principal polarisations, whose permittivities are the eigenvalues of the complex tensor. The electronic permittivity is the mean of those eigenvalues in the static limit, and so needn't be the mean index squared. At 589 nm the three polarisations have indices of 2.89, 3.56 and 5.71, and coefficients 4πk/λ of 2.5, 20 and 46 per μm. Where the polarisations differ much, a real film or powder can be far from their mean, depending on its grains' size and orientation.", "Sunlight (AM1.5G) offers 35.5 mA/cm² above the band gap of 1.32 eV, of which a film 500 nm thick on a mirror, with no reflection at its front, absorbs 22.5 by direct transitions. With only the radiative loss of a perfect absorber with that gap, a film's efficiency would be 21.0%. With so indirect a gap a real film also absorbs with a phonon's help, as silicon does, and could be far more efficient.", "Spin–orbit coupling, which is left out, narrows the least direct gap by 0.13 eV, and may move the onsets by as much.", "The remaining notes are on the crystal's structure and ground state.", "The crystal's relaxation began in space group P-1 with 6 atoms in the primitive cell, and ended within 0.03 Å of the higher symmetry of space group C2/m.", "At its size, the gap in r²SCAN+rVV10 is typically 20 to 40% too narrow, by our tests, and can be under half the real one."]}, "run_times": {"this_property": ["HSE06 single point with band energies (6 atoms, 84 k-points, bands at 8 k-points): 13 s on 16 vCPUs (AMD EPYC).", "r²SCAN+rVV10 single point with independent-particle optics (6 atoms, 180 k-points, 71 bands, k·p interpolation between the k-points): 60 s on 4 vCPUs (Intel Xeon).", "r²SCAN+rVV10 single point with independent-particle optics (6 atoms, 180 k-points, 1 k-point for the optics, 11 empty bands): 42 s on 4 vCPUs (Intel Xeon).", "Together these used 10 vCPU-minutes."]}}